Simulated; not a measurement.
{"formula": "In3GaAs4", "space_group": "P-43m", "property": "Seebeck coefficient against doping and temperature", "of": {"carriers": "electrons"}, "method": {"name": "Boltzmann equation at a constant relaxation time, on r²SCAN's bands with spin–orbit coupling and without rVV10", "program": "The DFT code and BoltzTraP2 26.3.1", "known_error": "In our tests on 18 doped crystals with gaps under 1 eV in r²SCAN, it missed 76 measured coefficients by 24 μV/K in the median, and nine in ten by under 100."}, "notes": ["BoltzTraP2 interpolated the bands from 109 k-points that symmetry leaves distinct, and misses further points near the edges by about 1 meV.", "The undoped values hang on the gap, and the coefficient above all on the assumption that electrons and holes have the same relaxation time. At 300 K they hold only for a perfect crystal, since a real one's defects can outnumber so few carriers.", "Each mass is that of one parabolic band with as many electrons and the same conductivity or Seebeck coefficient. Those are of the electrons alone, and count the undoped crystal's own among them.", "While one sign of carrier conducts, the coefficient depends on how the relaxation time changes with energy, and not on its length. The second set of values has scattering in proportion to the density of states, which in doped crystals missed measurements by more, nearly always falling short, and sometimes had the wrong sign.", "Doping only moves the Fermi level in the static crystal's bands, which is crude at 10²¹ per cm³. Phonon drag and polarons are left out, and whether the crystal can be so doped or so heated isn't calculated."], "caution": "Some of these results are doubtful; see the notes after them.", "structure": {"cell": {"a": 5.973}, "sites": [["In", "3c", 0, 0.5, 0.5], ["Ga", "1a", 0, 0, 0], ["As", "4e", 0.2395, 0.2395, 0.2395]], "relaxed_in": "r²SCAN+rVV10", "starting_structure": "an ordered model of a disordered alloy, made by putting other elements into a structure from the Materials Project or the Crystallography Open Database and relaxing it with the learned potential PET-OMat"}, "values": {"net_doping_per_cm3": [1e+18, 1e+19, 1e+20, 1e+21], "seebeck_coefficient_microvolt_per_K": {"300 K": [-79, -33, null, null], "600 K": [-132, -66, null, null], "900 K": [-111, -101, null, null]}, "seebeck_coefficient_with_scattering_by_density_of_states_microvolt_per_K": {"300 K": [-18, 0, null, null], "600 K": [-55, 0, null, null], "900 K": [-57, -7, null, null]}, "conductivity_over_relaxation_time_1e18_per_ohm_m_s": {"300 K": [0.73, 3.7, null, null], "600 K": [0.73, 3.6, null, null], "900 K": [1.3, 3.4, null, null]}, "undoped_seebeck_coefficient_microvolt_per_K": {"300 K": -241, "600 K": -130, "900 K": -99}, "undoped_seebeck_coefficient_with_scattering_by_density_of_states_microvolt_per_K": {"300 K": -222, "600 K": -98, "900 K": -67}, "undoped_conductivity_over_relaxation_time_1e18_per_ohm_m_s": {"300 K": 0.037, "600 K": 0.41, "900 K": 1.1}, "undoped_carriers_of_each_sign_per_cm3": {"300 K": 3.2e+16, "600 K": 5.5e+17, "900 K": 2.1e+18}, "fermi_level_above_the_conduction_band_bottom_eV": {"300 K": [0.13, 0.38, null, null], "600 K": [0.11, 0.36, null, null], "900 K": [0.15, 0.33, null, null]}, "conductivity_mass_in_electron_masses": {"300 K": [0.039, 0.076, null, null], "600 K": [0.046, 0.079, null, null], "900 K": [0.061, 0.085, null, null]}, "seebeck_mass_in_electron_masses": {"300 K": [0.028, 0.051, null, null], "600 K": [0.032, 0.052, null, null], "900 K": [0.041, 0.058, null, null]}, "highest_power_factor_over_relaxation_time_1e10_W_per_m_K2_s": {"300 K": 0.48, "600 K": 1.8, "900 K": 4.7}, "doping_at_that_power_factor_per_cm3": {"300 K": 3e+17, "600 K": 2e+19, "900 K": 3e+19}, "seebeck_coefficient_at_that_power_factor_microvolt_per_K": {"300 K": -124, "600 K": -54, "900 K": -84}, "with_a_coefficient_of_at_least_100_microvolt_per_K": {"highest_power_factor_over_relaxation_time_1e10_W_per_m_K2_s": {"600 K": 1.5, "900 K": 3.4}, "doping_at_that_power_factor_per_cm3": {"600 K": 3e+18, "900 K": 1e+19}, "seebeck_coefficient_at_that_power_factor_microvolt_per_K": {"600 K": -100, "900 K": -101}}, "gap_of_these_bands_eV": 0.18}, "ground_state": {"method": "r²SCAN+rVV10", "program": "dft", "energy_above_hull_meV_per_atom": 15, "magnetic_order": "none"}, "notes_on_the_results": {"notes": ["The undoped crystal's own electrons and holes change the coefficient by 10 μV/K or more up to 10¹⁸ per cm³ at 600 K and up to 10¹⁸ at 900 K, and the second set's often at heavier doping and lower temperature too. Those values hang on the gap, and on giving electrons and holes the same relaxation time. r²SCAN usually makes a gap too narrow. HSE06 gives these bands a gap of 0.48 eV.", "The bands have a gap of 0.18 eV, against a gap of 0.28 eV without spin–orbit coupling.", "Within 0.3 eV of their bottom, the conduction bands have minima at Γ (one valley).", "A null Seebeck coefficient at one doping is where the Fermi level would lie over 0.5 eV beyond the gap, which wasn't calculated.", "The highest power factor is sought among the dopings of 10¹⁷ to 10²¹ per cm³ that give the coefficient the carriers' own sign, and leave the Fermi level within 0.5 eV of the gap. At 600 and 900 K it is still rising at one of those limits. At 600 and 900 K its coefficient is under 100 μV/K in size, so the carriers' own conduction of heat would leave a poor thermoelectric.", "The remaining notes are on the crystal's structure and ground state.", "In r²SCAN+rVV10, a gap as narrow as this crystal's is often half the real one, or less."]}, "run_times": {"this_property": ["r²SCAN single point, 2 runs (8 atoms): 9 s (54 k-points) and 15 s (256 k-points) on 4 vCPUs (Intel Xeon).", "r²SCAN single point with band energies, 3 runs (8 atoms, 108 k-points): from 10 s (bands at 3 k-points) to 16 s (bands at 51 k-points) on 4 vCPUs, summing to 38 s.", "r²SCAN+SOC single point with band energies, 3 runs (8 atoms, 5×5×5 k-mesh): from 12 s (bands at 19 k-points) to 21 s (bands at 59 k-points) on 16 vCPUs (AMD EPYC), summing to 52 s.", "r²SCAN+SOC single point with band energies (8 atoms, 5×5×5 k-mesh, bands at 8 k-points): 22 s on 4 vCPUs (AMD EPYC).", "BoltzTraP2, band interpolation and Boltzmann transport (8 atoms, 18 bands, 109 irreducible k-points): 10 s on 4 vCPUs (AMD EPYC).", "BoltzTraP2, band interpolation and search for valleys (8 atoms, 18 bands, 109 irreducible k-points): 7 s on 4 vCPUs (AMD EPYC).", "Together these used 21 vCPU-minutes."]}}